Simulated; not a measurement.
{"formula": "CuInTe2", "space_group": "I-42d", "property": "relaxed structure and ground state", "method": {"name": "rVV10", "program": "VASP 6.6.1", "in_general": "The crystal is relaxed with density functional theory in VASP, a plane-wave PAW code, using rVV10, a nonlocal van der Waals functional, with spin. DFT starts from a learned potential's guess (PET-MAD or PET-OMat) where that lies near the starting structure, and from the starting structure too where the guess goes far. A few collinear magnetic orders are tried wherever a moment survives, and the relaxation keeps the starting symmetry unless such an order lowers it. All this is at 0 K, for perfectly ordered crystals, without zero-point energy, spin–orbit coupling or a Hubbard U. VASP gives the energies, forces and stresses, and our own optimiser moves the atoms and the cell, with the stress corrected for the finite cutoff."}, "values": {"volume_Å3_per_atom": 31.78, "density_g_per_cm3": 5.66, "formation_energy_eV_per_atom": -0.224, "band_gap_eV": 0.0, "magnetic_order": "none"}, "structure": {"cell": {"a": 6.327, "c": 12.703}, "sites": [["Cu", "4a", 0, 0, 0], ["In", "4b", 0, 0, 0.5], ["Te", "8d", 0.2139, 0.25, 0.125]], "relaxed_in": "rVV10", "starting_structure": "a measured one from the Crystallography Open Database", "before_relaxation": {"space_group": "I-42d", "cell": {"a": 6.167, "c": 12.34}, "sites": [["Cu", "4a", 0, 0, 0], ["In", "4b", 0, 0, 0.5], ["Te", "8d", 0.225, 0.25, 0.125]]}}, "measured": ["Measured at an unlisted temperature: a = 6.167 Å and c = 12.340 Å (Hahn et al., Zeitschrift für anorganische und allgemeine Chemie 271, 153, 1953; COD 1542207). The relaxed volume is 8.3% larger. In the measured cell, the relaxed fractional coordinates put every atom within 0.07 Å of its measured place."], "notes_on_the_results": {"notes": ["Relaxed CuInTe₂: space group I-42d, 8 atoms in the primitive cell, 31.78 Å³ per atom, 5.66 g/cm³", "Neighbours: Cu has 4 Te at 2.62 Å [CuTe₄ tetrahedron, angles 105 to 112°]. In has 4 Te at 2.88 Å [InTe₄ tetrahedron]. Te has 2 Cu at 2.62 Å (118° apart) and 2 In at 2.88 Å.", "Formation energy: −0.224 eV per atom, from fcc Cu (space group Fm-3m), fcc In (space group Fm-3m, not its usual form) and trigonal Te (space group P3_121).", "Magnetism: no moments. No lower state came from starting with parallel spins.", "Band gap (rVV10): none, or under 0.05 eV, as the valence and conduction bands touch or nearly do. The density of states at the Fermi level, averaged over about 0.1 eV, is under 0.02 per eV per atom."]}, "run_times": {"this_calculation": ["VASP, rVV10 single point, 4 runs (8 atoms): from 38 s (16 k-points, spin-polarised, light settings) to 82 s (200 k-points) on 16 vCPUs (AMD EPYC), summing to 4.0 min.", "The learned potential PET-OMat, finite-difference Hessian to precondition DFT's relaxation (8 atoms): 10 s on 4 vCPUs (AMD EPYC).", "VASP, rVV10 relaxation (8 atoms, 75 k-points, 3 steps): 2.5 min on 16 vCPUs (AMD EPYC).", "VASP, rVV10 single point with band energies (8 atoms, 200 k-points, bands at 218 k-points): 3.7 min on 16 vCPUs (AMD EPYC).", "Together these used 2.7 vCPU-hours."]}}